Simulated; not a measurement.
{"formula": "Mg8IrPd2", "space_group": "Immm", "property": "Bader charges", "method": {"name": "r²SCAN, with Bader's analysis of the density", "program": "our DFT code", "known_error": "In our tests on over 100 crystals, our DFT code's and VASP's mean charges of an element differed by 0.01 e in the median, and by about 0.3 e at most, in perchlorates, where our DFT code's match a calculation with all the electrons."}, "notes": ["Sites are numbered by element in the order of the structure's list, and are given only where an element's atoms differ by 0.05 e or more.", "A Bader charge is not an oxidation state: in a salt it's usually smaller, and in an alloy it also counts how the atoms share the space.", "Our own script averages the atoms' charges, and gives any maximum of the density on a bond between two like atoms of a non-metal or metalloid to those atoms.", "Electrons between the atoms, as in an electride, count as an atom's unless the density has a maximum there.", "The values leave out spin–orbit coupling."], "values": {"mean_charges_e": {"Mg": 1.47, "Ir": -4.92, "Pd": -3.43}, "charges_of_unlike_sites_e": {"Mg1": 1.43, "Mg2": 1.49, "Mg3": 1.48}, "mean_basin_volumes_Å3": {"Mg": 6.9, "Ir": 54.0, "Pd": 44.4}}, "structure": {"cell": {"a": 4.385, "b": 7.273, "c": 12.434}, "sites": [["Mg", "4g", 0, 0.3042, 0], ["Mg", "4i", 0, 0, 0.1409], ["Mg", "8l", 0, 0.2212, 0.3462], ["Ir", "2b", 0, 0.5, 0.5], ["Pd", "4j", 0.5, 0, 0.3048]], "relaxed_in": "r²SCAN", "starting_structure": "a calculated one from the Alexandria database"}, "ground_state": {"method": "r²SCAN", "program": "our DFT code", "energy_above_hull_meV_per_atom": 26, "magnetic_order": "none"}, "notes_on_the_results": {"notes": ["The remaining notes are on the crystal's structure and ground state.", "The crystal's relaxation began in space group C2/m with 11 atoms in the primitive cell, and ended within 0.03 Å of the higher symmetry of space group Immm."]}, "run_times": {"this_property": ["Our DFT code, r²SCAN single point with Bader charges (11 atoms, 480 k-points): 15 s on 16 vCPUs (AMD EPYC)."]}}